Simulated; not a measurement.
{"formula": "Bi3SbTe6", "space_group": "R-3m", "property": "effective masses", "method": {"name": "HSE06 with spin–orbit coupling and without phonons, as the bare bands' conductivity masses, averaged over each edge's carriers at 300 K", "program": "dft"}, "notes": ["Coordinates of k are in the reciprocal axes of the conventional cell.", "The remaining notes are on the crystal's structure and ground state.", "The ground state's band edges weren't searched for again with spin–orbit coupling, so its gap with that may be too wide. The ground state's two gaps alone don't show whether spin–orbit coupling has inverted the bands.", "Without spin–orbit coupling, the gap in r²SCAN+rVV10 of a compound of Pb, Bi or Po can be far wider than the real one, as it is in PbTe and Bi₂Te₃.", "With spin–orbit coupling a gap in r²SCAN+rVV10 is usually too narrow, unless the bands are inverted, so it needn't be nearer the real one than the gap without."], "caution": "Some of these results are doubtful; see the notes after them.", "structure": {"cell": {"a": 8.737, "c": 31.327}, "sites": [["Bi", "18h", 0.1659, 0.8341, 0.7316], ["Sb", "6c", 0, 0, 0.3972], ["Te", "3a", 0, 0, 0], ["Te", "6c", 0, 0, 0.2126], ["Te", "9e", 0.5, 0, 0], ["Te", "18h", 0.162, 0.838, 0.5481]], "relaxed_in": "r²SCAN+rVV10", "starting_structure": "an ordered model of a disordered alloy, made by putting other elements into a structure from the Materials Project or the Crystallography Open Database and relaxing it with the learned potential PET-OMat"}, "values": {"electron_mass_mₑ": 0.18, "electron_mass_in_the_lightest_direction_mₑ": 0.13, "electron_mass_in_the_heaviest_direction_mₑ": 1.1, "electron_density_of_states_mass_mₑ": 0.36, "effective_density_of_conduction_states_at_300_K_per_cm3": 5.5e+18, "hole_mass_mₑ": 0.16, "hole_mass_in_the_lightest_direction_mₑ": 0.12, "hole_mass_in_the_heaviest_direction_mₑ": 0.31, "hole_density_of_states_mass_mₑ": 0.65, "effective_density_of_valence_states_at_300_K_per_cm3": 1.3e+19}, "ground_state": {"method": "r²SCAN+rVV10", "program": "dft", "energy_above_hull_meV_per_atom": 0, "magnetic_order": "none"}, "notes_on_the_results": {"notes": ["Electrons at 300 K, from the DFT code's levels in HSE06, with spin–orbit coupling. The sums are on a k-mesh of 23,328 points, which is filled where there are carriers. HSE06's levels were found at 258 distinct points, and give a gap of 0.12 eV. The electrons lie in two valleys near k = (0, 0, 0.71).", "Over all their valleys, the conductivity mass is 0.13 mₑ in the ab plane and 1.11 along c, with a harmonic mean of 0.18. The density-of-states mass is 0.36 mₑ, and so the complexity factor is 2.9, which is that mass over the conductivity mass's harmonic mean in all three directions, both unrounded, to the power 3/2. Among the calculated states within 0.1 eV of the edge, the next band lies at least 0.44 eV higher at the same wavevector.", "By our limits, HSE06 was made self-consistent on a thinned k-mesh here. In our tests such a mesh left light masses up to 18% off where the direct gap was under 0.8 eV.", "The least direct gap is only 0.21 eV. Light masses often go nearly as that gap, and then share HSE06's error in it. Their mean at 300 K can be well above the mass at the edge itself.", "Holes at 300 K, from the DFT code's levels in HSE06, with spin–orbit coupling. The sums are on a k-mesh of 20,808 points, which is filled where there are carriers. HSE06's levels were found at 292 distinct points, and give a gap of 0.12 eV. The holes lie in six valleys near k = (0.17, 0, 1.13). Another maximum is 0.30 eV further from the gap, in six valleys near k = (0.24, 0.24, 0).", "Over all their valleys, the conductivity mass is 0.12 mₑ in the ab plane and 0.31 along c, with a harmonic mean of 0.16. The density-of-states mass is 0.65 mₑ, and so the complexity factor is 8.5, which is that mass over the conductivity mass's harmonic mean in all three directions, both unrounded, to the power 3/2. Among the calculated states within 0.1 eV of the edge, the next band lies at least 0.12 eV lower at the same wavevector.", "The sums are corrected by the error that their k-mesh leaves in r²SCAN, which changes the mean mass by 5%."], "on_the_method": {"known_error": "We have no test on so narrow a gap, and in our tests on 15 crystals without moments and with gaps over 1 eV, HSE06's electron masses were typically 10% from the measured ones, while holes' are less sure."}}, "run_times": {"this_property": ["HSE06 single point with band energies (20 atoms, 25 k-points, bands at 5 k-points): 45 s on 32 vCPUs (AMD EPYC).", "r²SCAN single point with band energies, 2 runs (20 atoms, 16 k-points, bands at 26 k-points): 14 to 18 s each on 16 vCPUs (AMD EPYC).", "r²SCAN+SOC single point with band energies, 166 runs (20 atoms, 16 k-points): from 35 s (bands at 1 k-point) to 7.2 min (bands at 23 k-points) on 32 vCPUs, summing to 7.9 h.", "HSE06+SOC single point with band energies, 77 runs (20 atoms, 2×2×2 k-mesh): from 5.3 min (bands at 1 k-point) to 27 min (bands at 7 k-points) on 8 vCPUs, summing to 20 h.", "Together these used 413 vCPU-hours."]}}